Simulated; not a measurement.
{"material": "NiAl(110) on TaN-ended TaN(10−11) (tungsten carbide structure)", "family": "metal films on conducting carbides and nitrides", "design": {"metal": "NiAl(110)", "substrate": "theta-TaN(10-11):TaN"}, "interface": "NiAl(110) on TaN-ended TaN(10−11) (tungsten carbide structure)", "metal_structure": "caesium chloride", "model": "A clean film on a clean face, at 0 K. It is strained to a common cell with at least six of its atoms to a layer, and never to a smaller one or a multiple of that, even where the two lattices match, so it usually meets the face at many different sites. The work of adhesion is the work to part them, or twice the metal's surface energy if that is less. The contact angle follows from it by the Young–Dupré equation.", "method": "r²SCAN+rVV10 with PAW at 450 eV, in the DFT code. The learned potential PET-MAD searched for the face's reconstruction and the film's placing, and DFT relaxed the lowest that it found, with the ceramic's lower half held and the film's outer layers rigid. There is no dipole correction. Each material's crystal and surface energy, and an insulator's band edges, were calculated once beforehand, and aren't among this design's timed runs.", "check_against_measurements": {"summary": "The work of adhesion was compared with published wetting, mostly read at second hand (Samsonov 1980, Xiao 1996, Nicholas 1998, Frage 2002, and others). Nearly all is of liquid drops, whose works were divided by 0.78, the median ratio of the liquids' measured tensions to the calculated surface energies. Only six pairs on these crystals were scored, too few for a verdict. Changes between Ag, Cu, Co and Ni on TiN were 0.89 J/m² off, against 1.68 for predicting none. The one change of substrate was 2.7 J/m² off, against a single doubtful angle for Co on ZrN, so the least change is supported only for a change of metal. On TiN and TiC, Ag, Cu, Co and Sn came out 0.5 to 1.2 J/m² too high. Pairs that reacted in the laboratory or were disputed were left out, though some are allowed here, such as Co on TiC. The angle was not scored, and the height is unchecked. Those six are all on the rock salt structure. Two that were found later, Cu on Mo₂C and Ag on Ti₂SnC, were missed by 0.1 and 0.2 J/m². The second was calculated to wet fully, so its value is just twice silver's surface energy. The other structures are unchecked, as are films of Sb, Bi and compounds.", "properties": {"work of adhesion": {"bar": "missed, with an error in a change of 1.30 J/m² where at most 0.45 was allowed, on 4 independent changes where 8 were needed", "least_change_taken_as_resolved": "1.5 J/m²"}}}, "warnings": ["This face's ending names its highest atoms, or an ionic crystal's highest cation, which needn't make up its whole outer plane.", "The film is perfectly ordered, and none of its elements is let gather at a face. Its contact angle is only formal."], "work_of_adhesion_J_per_m2": 2.73, "work_to_part_J_per_m2": 2.73, "work_to_part_before_sides_relax_J_per_m2": 3.4, "work_to_part_by_PET_MAD_J_per_m2": 2.35, "given_back_as_sides_relax_J_per_m2": {"film": 0.39, "ceramic": 0.27}, "contact_angle_degrees": 68, "metal_surface_energy_J_per_m2": 2.0, "ceramic_surface_energy_mean_of_both_faces_J_per_m2": 3.71, "first_layer_above_highest_ceramic_atom_angstrom": 2.17, "first_layer_to_nearest_ceramic_atom": {"Al–N": {"least_angstrom": 1.98, "mean_angstrom": 2.54, "film_atoms": 4, "film_atoms_near_the_least": 2, "near_means_within_angstrom": 0.35}, "Al–Ta": {"least_angstrom": 2.63, "mean_angstrom": 2.76, "film_atoms": 4, "film_atoms_near_the_least": 4, "near_means_within_angstrom": 0.35}, "Ni–N": {"least_angstrom": 1.96, "mean_angstrom": 2.73, "film_atoms": 4, "film_atoms_near_the_least": 1, "near_means_within_angstrom": 0.35}, "Ni–Ta": {"least_angstrom": 2.63, "mean_angstrom": 2.79, "film_atoms": 4, "film_atoms_near_the_least": 4, "near_means_within_angstrom": 0.35}}, "in_the_top_angstrom_of_a_cell_of_the_bare_face": "1 N and 1 Ta", "area_angstrom2": 45.0, "film_principal_strains": [0.0214, -0.0464], "angle_as_laid_between_film_shortest_in_plane_bond_and_face_shortest_repeat_degrees": 11.4, "k_mesh": [5, 3, 1], "crystals": ["TaN is indexed in P-6m2, with a = 2.930 Å, c = 2.880 Å, as DFT relaxed it. It started from the Crystallography Open Database's entry 1538016, which PET-MAD relaxed first.", "NiAl is indexed in Pm-3m, with a = 2.857 Å, as DFT relaxed it. It started from the Crystallography Open Database's entry 9008802, which PET-MAD relaxed first."], "structure_relaxed_by_PET_MAD": {"cell_angstrom": [[5.153, -2.737, 0.0], [6.127, 5.474, 0.0], [0.0, 0.0, 27.087]], "elements": ["N", "N", "N", "N", "Ta", "Ta", "Ta", "Ta", "N", "N", "N", "N", "Ta", "Ta", "Ta", "Ta", "N", "N", "N", "N", "Ta", "Ta", "Ta", "Ta", "N", "N", "N", "N", "Ta", "Ta", "Ta", "Ta", "N", "N", "N", "N", "Ta", "Ta", "Ta", "Ta", "Al", "Al", "Al", "Al", "Ni", "Ni", "Ni", "Ni", "Al", "Al", "Al", "Al", "Ni", "Ni", "Ni", "Ni", "Al", "Al", "Al", "Al", "Ni", "Ni", "Ni", "Ni", "Al", "Al", "Al", "Al", "Ni", "Ni", "Ni", "Ni"], "positions_angstrom": [[1.007, 0.392, 13.278], [5.168, 0.348, 13.276], [4.065, 3.133, 13.216], [8.152, 3.133, 13.285], [3.168, 1.213, 13.16], [7.266, 1.216, 13.135], [6.157, 3.944, 13.108], [4.183, -1.562, 13.181], [7.265, -0.364, 11.519], [6.211, 2.371, 11.503], [10.318, 2.376, 11.513], [3.162, -0.366, 11.54], [1.111, 0.424, 11.202], [5.221, 0.416, 11.199], [4.166, 3.158, 11.163], [8.271, 3.169, 11.206], [5.251, -1.134, 9.597], [4.203, 1.596, 9.585], [8.309, 1.612, 9.588], [7.272, 4.344, 9.598], [7.313, -0.345, 9.279], [6.268, 2.392, 9.279], [10.376, 2.392, 9.279], [3.204, -0.345, 9.279], [2.211, 0.843, 7.664], [6.319, 0.843, 7.664], [5.274, 3.58, 7.664], [9.383, 3.58, 7.664], [5.299, -1.114, 7.373], [4.254, 1.623, 7.373], [8.363, 1.623, 7.373], [7.318, 4.36, 7.373], [0.232, 0.087, 5.837], [4.34, 0.087, 5.837], [3.295, 2.825, 5.837], [7.404, 2.825, 5.837], [2.231, 0.85, 5.5], [6.339, 0.85, 5.5], [5.294, 3.588, 5.5], [9.403, 3.588, 5.5], [3.166, 1.319, 15.799], [5.703, -0.021, 15.165], [7.728, 3.283, 15.272], [10.071, 1.995, 15.489], [0.999, 0.231, 15.248], [3.629, -1.028, 15.691], [5.474, 2.389, 15.514], [7.841, 0.902, 15.714], [2.282, -0.383, 17.565], [4.947, -1.785, 17.504], [6.646, 1.695, 17.554], [4.132, 3.033, 17.569], [7.045, -0.695, 17.638], [4.548, 0.598, 17.568], [6.292, 4.069, 17.508], [8.84, 2.699, 17.514], [3.216, 1.329, 19.566], [5.792, -0.04, 19.566], [7.567, 3.382, 19.566], [10.144, 2.014, 19.566], [1.04, 0.303, 19.566], [3.616, -1.066, 19.566], [5.392, 2.356, 19.566], [7.968, 0.987, 19.566], [2.328, -0.382, 21.587], [4.904, -1.75, 21.587], [6.68, 1.671, 21.587], [4.103, 3.04, 21.587], [7.08, -0.724, 21.587], [4.504, 0.645, 21.587], [6.279, 4.066, 21.587], [8.856, 2.698, 21.587]]}, "structure_relaxed_by_DFT": {"cell_angstrom": [[5.153, -2.737, 0.0], [6.127, 5.474, 0.0], [0.0, 0.0, 27.087]], "elements": ["N", "N", "N", "N", "Ta", "Ta", "Ta", "Ta", "N", "N", "N", "N", "Ta", "Ta", "Ta", "Ta", "N", "N", "N", "N", "Ta", "Ta", "Ta", "Ta", "N", "N", "N", "N", "Ta", "Ta", "Ta", "Ta", "N", "N", "N", "N", "Ta", "Ta", "Ta", "Ta", "Al", "Al", "Al", "Al", "Ni", "Ni", "Ni", "Ni", "Al", "Al", "Al", "Al", "Ni", "Ni", "Ni", "Ni", "Al", "Al", "Al", "Al", "Ni", "Ni", "Ni", "Ni", "Al", "Al", "Al", "Al", "Ni", "Ni", "Ni", "Ni"], "positions_angstrom": [[0.986, 0.363, 13.294], [5.192, 0.319, 13.266], [4.059, 3.142, 13.172], [8.106, 3.126, 13.286], [3.225, 1.221, 13.137], [7.286, 1.215, 13.135], [6.136, 3.95, 13.088], [4.2, -1.579, 13.177], [7.281, -0.371, 11.517], [6.215, 2.364, 11.49], [10.318, 2.381, 11.494], [3.168, -0.365, 11.54], [1.119, 0.424, 11.206], [5.224, 0.41, 11.187], [4.161, 3.156, 11.144], [8.265, 3.167, 11.199], [5.258, -1.133, 9.596], [4.209, 1.598, 9.579], [8.314, 1.614, 9.583], [7.276, 4.348, 9.594], [7.313, -0.345, 9.279], [6.268, 2.392, 9.279], [10.376, 2.392, 9.279], [3.204, -0.345, 9.279], [2.211, 0.843, 7.664], [6.319, 0.843, 7.664], [5.274, 3.58, 7.664], [9.383, 3.58, 7.664], [5.299, -1.114, 7.373], [4.254, 1.623, 7.373], [8.363, 1.623, 7.373], [7.318, 4.36, 7.373], [0.232, 0.087, 5.837], [4.34, 0.087, 5.837], [3.295, 2.825, 5.837], [7.404, 2.825, 5.837], [2.231, 0.85, 5.5], [6.339, 0.85, 5.5], [5.294, 3.588, 5.5], [9.403, 3.588, 5.5], [3.165, 1.343, 15.764], [5.648, -0.007, 15.166], [7.725, 3.273, 15.244], [10.043, 1.998, 15.448], [1.009, 0.21, 15.248], [3.583, -1.01, 15.67], [5.497, 2.384, 15.49], [7.785, 0.896, 15.699], [2.264, -0.361, 17.538], [4.932, -1.769, 17.462], [6.637, 1.711, 17.546], [4.114, 3.052, 17.536], [7.032, -0.679, 17.629], [4.529, 0.618, 17.569], [6.275, 4.079, 17.458], [8.83, 2.718, 17.508], [3.204, 1.35, 19.544], [5.78, -0.019, 19.544], [7.556, 3.403, 19.544], [10.132, 2.034, 19.544], [1.028, 0.324, 19.544], [3.604, -1.045, 19.544], [5.38, 2.376, 19.544], [7.956, 1.008, 19.544], [2.316, -0.361, 21.564], [4.892, -1.73, 21.564], [6.668, 1.692, 21.564], [4.091, 3.061, 21.564], [7.068, -0.703, 21.564], [4.492, 0.666, 21.564], [6.267, 4.087, 21.564], [8.844, 2.719, 21.564]]}, "run_times": ["search of a film's placings with PET-MAD (72 atoms): 61 s on 16 vCPUs (AMD EPYC).", "r²SCAN+rVV10 relaxation of a slab, 5 runs (32 to 72 atoms): 66 to 336 s each on 16 vCPUs (AMD EPYC, Intel Xeon)."]}